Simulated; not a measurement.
{"step": "CH3O* → CH3* + O*", "face": "PtSi(011)", "about": "Part of a network of reactions for the thermal atomic layer deposition of PtSi on itself. The slab was cut from the crystal at rev-vdW-DF2's lattice (a = 5.657, b = 3.626, c = 5.967 Å), and is 8.2 Å thick, with its lowest 50% of atoms held and Si outermost. In rev-vdW-DF2 it had the lowest surface energy of 37 endings of 9 low-index faces that aren't polar, each in its smallest cell, at chemical potentials midway between those of the film's equilibria with its two neighbouring solids. In rev-vdW-DF2's tests of this slab with Cl, CO and an adatom, a finer k-mesh than the energies' moved an energy of adsorption by up to 0.02 eV (1.4%), and more held layers by 0.11 eV (9.7%), where the percentages are of those energies' mean size.", "method": "Plane-wave PAW DFT in our DFT code. rev-vdW-DF2 made the structures and vibrations, from starts that learned potentials proposed, and r²SCAN+rVV10, optB88-vdW and RPBE are single points on those structures. optB88-vdW is close kin to rev-vdW-DF2, so their agreement shows little, and RPBE has no dispersion, so it binds large fragments too weakly. A star marks what is adsorbed. Each fragment is alone in its cell on a clean face, where a film that grows is crowded and rough. Energies are electronic, with no zero-point energy unless they say so. The slab is Pt48Si48, with its lowest 48 atoms held, in a cell of 1.58 nm² by 25 Å, with a dipole correction. Its k-mesh is 2×2 shifted for structures and 2×2 shifted for energies, which are extrapolated from a Gaussian smearing of 0.2 eV. Each energy had a search for lower electronic states. rev-vdW-DF2's also tested for a magnet, and the other methods have spin only where it found one. Wavenumbers are with the slab held still, so by the reduced mass the stretch of a bond to one of its atoms is too low, by up to about half where that atom is much the lighter. Reactants and products are each at their lowest found, and apart, from runs that aren't among those timed here. Atoms count as bonded within 1.22 times the sum of their covalent radii plus 0.1 Å, and hollows of different stacking aren't told apart.", "search": "The learned potential PET-MAD began 18 scans and 40 guesses with the bonds half made, and refined the lowest, which it also tried at 24 other places. Another learned potential climbed from 32 copies of the lowest tops. DFT tried 2 of the lowest paths, and a lower one may exist. Moves between sites and conformers are taken to be faster than the step. One calculator jumped between all these structures, which is the likely cause of any warning on its trajectory's energy.", "known_errors": ["Against 15 barriers of small molecules on Ru, Rh, Ir and NiAl, derived from measurements (three are those of functionals that match molecular beams, one of them RPBE), the mean absolute error was 0.41 eV (46% of the mean size) in rev-vdW-DF2, 0.50 (55%) in r²SCAN+rVV10, 0.35 (39%) in optB88-vdW and 0.16 (18%) in RPBE. On average rev-vdW-DF2 put the 7 from the gas 0.56 eV (77%) too low, the 5 splittings on the surface 0.29 eV (31%) too low and the 3 recombinations 0.28 eV (22%) too high. In rev-vdW-DF2, 29 differences between them of over 0.2 eV (0.87 on average) were 58% off, and 86% had the right sign. So rev-vdW-DF2 missed our pass mark (0.2 eV and 25%, with differences under 50% off and 85% right in sign). RPBE met it. Trends between faces are barely tested. No measured case had a halogen, a precursor or a large ligand, or was on Mo or a silicide.", "A random 162 steps were searched again on PET-MAD alone, about three times as hard and from another seed. In rev-vdW-DF2 its top was over 0.1 eV lower (about 14% of a typical barrier) in 24, and that much higher in 11. Only 10 of the lower ones were converged saddles that lead to the products, and those were at most 0.5 eV lower.", "As a test of the program alone, VASP made r²SCAN+rVV10 single points on the same structures for 1099 steps of smaller fragments without spin. Its barriers differed from our DFT code's by a mean 0.004 eV (0.6% of their mean size), and by at most 0.03."], "outcome": "The top is a saddle that was converged on DFT's forces, with a negative curvature along its mode. DFT relaxations from its two sides gave the structures before and after it. Those could stop at 0.05 eV/Å, so either may be a shelf and no true minimum.", "top_above_the_reactants_eV": {"rev-vdW-DF2": 2.16, "r²SCAN+rVV10": 2.3, "optB88-vdW": 2.13, "RPBE": 2.18, "range": "0.17 eV, 8% of their mean size (0.17 eV without RPBE)"}, "reaction_energy_eV": {"rev-vdW-DF2": -0.51, "r²SCAN+rVV10": -0.66, "optB88-vdW": -0.58, "RPBE": -0.51, "range": "0.15 eV, 27% of their mean size (0.15 eV without RPBE)", "signs": "agree"}, "rates": {"about": "By transition-state theory, at kT/h over the highest in free energy of the top and the two sides, with no tunnelling, diffusion or count of equivalent paths. Where two fragments meet, a constant is per site, and is to be multiplied by both coverages. The adsorbate's atoms vibrate harmonically on a rigid slab, with imaginary modes and those under 50 cm⁻¹ raised to that, which understates the entropy of what is loosely bound.", "°C": [200, 300, 400], "forward": {"rev-vdW-DF2_zero_point_change_to_the_top_eV": -0.08, "rev-vdW-DF2_prefactor_over_the_top_at_300_°C_per_s": "1.5e+12", "log10_rate_constant_per_s": {"rev-vdW-DF2": [-10.0, -6.0, -3.3], "r²SCAN+rVV10": [-11.5, -7.3, -4.4], "optB88-vdW": [-9.7, -5.9, -3.1], "RPBE": [-10.2, -6.2, -3.5], "range": [1.8, 1.4, 1.3], "range_without_RPBE": [1.8, 1.4, 1.3]}}, "backward": {"rev-vdW-DF2_zero_point_change_to_the_top_eV": -0.02, "rev-vdW-DF2_prefactor_over_the_top_at_300_°C_per_s": "5.8e+12", "log10_rate_constant_per_s": {"rev-vdW-DF2": [-15.5, -10.5, -7.0], "r²SCAN+rVV10": [-18.7, -13.2, -9.3], "optB88-vdW": [-16.0, -10.9, -7.4], "RPBE": [-15.8, -10.7, -7.2], "range": [3.2, 2.7, 2.3], "range_without_RPBE": [3.2, 2.7, 2.3]}}}, "in_rev-vdW-DF2": {"apart": {"CH3O*": "O to 1 Si", "CH3*": "C to 1 Si", "O*": "O to 2 Si"}, "along_the_path": {"before": {"eV_against_the_top_on_the_structures_mesh": -2.15, "parting_C1–O5_Å": 1.43, "bonded": "O to 1 Si"}, "top": {"eV_against_the_top_on_the_structures_mesh": 0.0, "parting_C1–O5_Å": 2.12, "bonded": "O to 1 Si"}, "after": {"eV_against_the_top_on_the_structures_mesh": -2.63, "parting_C1–O5_Å": 3.67, "bonded": "C to 1 Si; O to 1 Si"}}, "at_the_top": {"bonds_to_the_slab_Å": {"O5–Si(s)": [1.6]}, "own_bonds_Å": {"C1–H2": 1.09, "C1–H3": 1.08, "C1–H4": 1.08}, "bader_charge_e": -1.04, "bader_charges_e": {"C1": -0.05, "H2": 0.08, "H3": 0.1, "H4": 0.09, "O5": -1.26}, "work_function_eV": {"clean": 5.07, "with_it": 5.07}, "largest_move_of_a_slab_atom_Å": 0.07, "wavenumbers_cm-1": "602i 108 175 186 219 348 728 741 848 887 1318 1398 3007 3162 3263", "structure_Å": "C1 0.00 0.00 2.10; H2 0.19 0.16 3.16; H3 0.84 -0.31 1.49; H4 -1.00 0.21 1.74; O5 -0.55 -1.99 1.62; Si(s) -0.78 -1.90 0.04"}}, "notes_on_the_results": {"doubts": ["O* moves an atom of the slab by 1.6 Å, so it doesn't simply lie on the face as that was cut."]}, "run_times": ["a search for a fragment's poses with the learned potential PET-MAD (101 atoms): 193 s on 16 vCPUs (Intel Xeon).", "a search for a step's saddles with the learned potential PET-MAD (101 atoms): 872 s on 16 vCPUs (AMD EPYC).", "rev-vdW-DF2 search for a saddle and its ends in our DFT code, with the learned potential PET-MAD choosing the steps (101 atoms): 1,853 s on 16 vCPUs (Intel Xeon).", "rev-vdW-DF2 relaxation of a slab in our DFT code (96 atoms): 43 s on 16 vCPUs (AMD EPYC).", "rev-vdW-DF2 single point on a slab in our DFT code, with a search for lower electronic states, 3 runs (96 to 101 atoms): 25 to 633 s each on 16 vCPUs (AMD EPYC, Intel Xeon).", "r²SCAN+rVV10 single point on a slab in our DFT code, with a search for lower electronic states, 2 runs (96 to 101 atoms): 137 to 175 s each on 16 vCPUs (AMD EPYC).", "optB88-vdW single point on a slab in our DFT code, with a search for lower electronic states, 2 runs (96 to 101 atoms): 42 to 76 s each on 16 vCPUs (AMD EPYC, Intel Xeon).", "RPBE single point on a slab in our DFT code, with a search for lower electronic states, 2 runs (96 to 101 atoms): 25 to 38 s each on 16 vCPUs (AMD EPYC).", "searches for saddles and their ends with a learned potential, and not DFT (101 atoms): 26 s on one shared H100.", "rev-vdW-DF2 force constants of an adsorbate by finite differences in our DFT code (101 atoms): 675 s on 16 vCPUs (AMD EPYC)."]}